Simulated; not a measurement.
{"series": "A molecule breaks one of a surface atom's bonds (the etchant: HF; the surface: Si(111), with one H on each top Si atom; the site: 1; the bond: to *Si (a back bond); the atom's end groups: F₃; the atom's bonds to the solid: 1; the earlier steps: 2 × HF)", "what_changes": "the proton's relay", "about": "These values are gathered from the members' own records, and the series may have further members that aren't given here. A pair of members is compared in the methods that have both. The methods disagree on it if two put it in opposite orders, each by more than any stated margin, and it's otherwise too close to tell if one is within that margin. Signs are counted likewise. A percentage is null where the mean size is within the margin. Agreement between methods doesn't show that they're right.", "quantities": [{"quantity": "the barrier from the lowest earlier minimum on the surface to the saddle, in eV", "methods_and_checks": ["Plane-wave PAW DFT on slabs in the DFT code, with no zero-point terms. A learned potential proposed the structures, r²SCAN+rVV10 converged them, and any other method is a single point on those. Where 17 saddles from the same search were set against experiments, mostly for small molecules on silicon and metals, r²SCAN+rVV10's energy from the gas was off by 0.38 eV on average (70% of their mean size), and too low in 16. Against seven measured activation energies of eliminations from silanes, halodisilanes and germanes in the gas, r²SCAN+rVV10 with zero-point terms was off by 0.18 eV on average (8%), and missed our mark on the changes between like reactions (0.28 eV off, or about 100% of their mean size). On those molecules ωB97M-V (7%) and CCSD(T) (5%) met our marks. The highest step of one atom's removal didn't predict the measured activation energies of eight whole etches of Si and SiO₂, and missed our mark. Three of those, all by halogens or their atoms, had a stage for which no path to a stable product was found, and the other five were off by 0.8 eV on average (about 80%). RPBE has no dispersion term, so can put a state that dispersion binds, as it does a large adsorbed molecule, far too high. The methods' agreement is therefore also counted without it. A value “on a cluster” is a hybrid's on the slab, corrected to the named method on a cluster that is cut from it, and so isn't independent of that hybrid's."], "members": [{"member": "HF", "note": "On its path the second molecule reacts by itself, and relays no proton, and the first only takes its place afterwards. Earlier steps left its group in a pit, and the value includes the relief of any strain there.", "r²SCAN+rVV10": 1.65, "CCSD(T) on a cluster": 2.01, "HSE06-D3(BJ)": 1.9, "rev-vdW-DF2": 1.7, "RPBE": 2.01, "ωB97M-V": 1.88}, {"member": "H₂O", "note": "Its own record lists a doubt. Earlier steps left its group in a pit, and the value includes the relief of any strain there. The surface after the step has H80 on the far side of Si45 from the bond that parted.", "r²SCAN+rVV10": 1.19, "CCSD(T) on a cluster": 1.31, "HSE06-D3(BJ)": 1.3, "rev-vdW-DF2": 1.17, "RPBE": 1.43, "ωB97M-V on a cluster": 1.31}, {"member": "NH₃", "note": "Earlier steps left its group in a pit, and the value includes the relief of any strain there.", "r²SCAN+rVV10": 0.38, "CCSD(T) on a cluster": 0.47, "HSE06-D3(BJ)": 0.44, "rev-vdW-DF2": 0.46, "RPBE": 0.78, "ωB97M-V on a cluster": 0.4}, {"member": "none", "note": "Earlier steps left its group in a pit, and the value includes the relief of any strain there.", "r²SCAN+rVV10": 1.53, "CCSD(T) on a cluster": 1.88, "HSE06-D3(BJ)": 1.75, "rev-vdW-DF2": 1.56, "RPBE": 1.8, "ωB97M-V": 1.76}], "agreement": {"margin": 0.03, "all methods but CCSD(T) on a cluster and RPBE and ωB97M-V on a cluster": {"on_each_member's_sign": {"agree": 4, "disagree": 0}, "on_each_pair's_order": {"agree": 6, "disagree": 0}}, "all methods": {"on_each_member's_sign": {"agree": 4, "disagree": 0}, "on_each_pair's_order": {"agree": 6, "disagree": 0}}, "HSE06-D3(BJ) against r²SCAN+rVV10": {"on_each_member's_sign": {"agree": 4, "disagree": 0}, "on_each_pair's_order": {"agree": 6, "disagree": 0}, "mean_difference": 0.16, "mean_absolute_difference_as_percent_of_the_mean_size": 13.5, "mean_absolute_difference_in_changes_between_members_as_percent_of_their_mean_size": 16.4}, "rev-vdW-DF2 against r²SCAN+rVV10": {"on_each_member's_sign": {"agree": 4, "disagree": 0}, "on_each_pair's_order": {"agree": 6, "disagree": 0}, "mean_difference": 0.035, "mean_absolute_difference_as_percent_of_the_mean_size": 3.8, "mean_absolute_difference_in_changes_between_members_as_percent_of_their_mean_size": 7.7}, "ωB97M-V against r²SCAN+rVV10": {"on_each_member's_sign": {"agree": 2, "disagree": 0}, "on_each_pair's_order": {"agree": 1, "disagree": 0}, "mean_difference": 0.23, "mean_absolute_difference_as_percent_of_the_mean_size": 14.5, "mean_absolute_difference_in_changes_between_members_as_percent_of_their_mean_size": 0.0}, "CCSD(T) on a cluster against r²SCAN+rVV10": {"on_each_member's_sign": {"agree": 4, "disagree": 0}, "on_each_pair's_order": {"agree": 6, "disagree": 0}, "mean_difference": 0.23, "mean_absolute_difference_as_percent_of_the_mean_size": 19.4, "mean_absolute_difference_in_changes_between_members_as_percent_of_their_mean_size": 25.1}, "RPBE against r²SCAN+rVV10": {"on_each_member's_sign": {"agree": 4, "disagree": 0}, "on_each_pair's_order": {"agree": 6, "disagree": 0}, "mean_difference": 0.318, "mean_absolute_difference_as_percent_of_the_mean_size": 26.7, "mean_absolute_difference_in_changes_between_members_as_percent_of_their_mean_size": 13.7}, "ωB97M-V on a cluster against r²SCAN+rVV10": {"on_each_member's_sign": {"agree": 2, "disagree": 0}, "on_each_pair's_order": {"agree": 1, "disagree": 0}, "mean_difference": 0.07, "mean_absolute_difference_as_percent_of_the_mean_size": 8.9, "mean_absolute_difference_in_changes_between_members_as_percent_of_their_mean_size": 12.3}}}, {"quantity": "the largest rise on the whole way from the reactants to the products, any desorption included, in eV", "methods_and_checks": ["Plane-wave PAW DFT on slabs in the DFT code, with no zero-point terms. A learned potential proposed the structures, r²SCAN+rVV10 converged them, and any other method is a single point on those. Where 17 saddles from the same search were set against experiments, mostly for small molecules on silicon and metals, r²SCAN+rVV10's energy from the gas was off by 0.38 eV on average (70% of their mean size), and too low in 16. Against seven measured activation energies of eliminations from silanes, halodisilanes and germanes in the gas, r²SCAN+rVV10 with zero-point terms was off by 0.18 eV on average (8%), and missed our mark on the changes between like reactions (0.28 eV off, or about 100% of their mean size). On those molecules ωB97M-V (7%) and CCSD(T) (5%) met our marks. The highest step of one atom's removal didn't predict the measured activation energies of eight whole etches of Si and SiO₂, and missed our mark. Three of those, all by halogens or their atoms, had a stage for which no path to a stable product was found, and the other five were off by 0.8 eV on average (about 80%). RPBE has no dispersion term, so can put a state that dispersion binds, as it does a large adsorbed molecule, far too high. The methods' agreement is therefore also counted without it. A value “on a cluster” is a hybrid's on the slab, corrected to the named method on a cluster that is cut from it, and so isn't independent of that hybrid's."], "members": [{"member": "HF", "note": "On its path the second molecule reacts by itself, and relays no proton, and the first only takes its place afterwards. Earlier steps left its group in a pit, and the value includes the relief of any strain there.", "r²SCAN+rVV10": 1.65, "CCSD(T) on a cluster": 2.01, "HSE06-D3(BJ)": 1.9, "rev-vdW-DF2": 1.7, "RPBE": 2.01, "ωB97M-V": 1.88}, {"member": "H₂O", "note": "Its own record lists a doubt. Earlier steps left its group in a pit, and the value includes the relief of any strain there. The surface after the step has H80 on the far side of Si45 from the bond that parted.", "r²SCAN+rVV10": 1.19, "CCSD(T) on a cluster": 1.39, "HSE06-D3(BJ)": 1.3, "rev-vdW-DF2": 1.17, "RPBE": 1.43, "ωB97M-V on a cluster": 1.31}, {"member": "NH₃", "note": "Earlier steps left its group in a pit, and the value includes the relief of any strain there. It includes the relay's own desorption.", "r²SCAN+rVV10": 0.43, "CCSD(T) on a cluster": 0.47, "HSE06-D3(BJ)": 0.44, "rev-vdW-DF2": 0.46, "RPBE": 0.78, "ωB97M-V on a cluster": 0.43}, {"member": "none", "note": "Earlier steps left its group in a pit, and the value includes the relief of any strain there.", "r²SCAN+rVV10": 1.53, "CCSD(T) on a cluster": 1.88, "HSE06-D3(BJ)": 1.75, "rev-vdW-DF2": 1.56, "RPBE": 1.8, "ωB97M-V": 1.76}], "agreement": {"margin": 0.03, "all methods but CCSD(T) on a cluster and RPBE and ωB97M-V on a cluster": {"on_each_member's_sign": {"agree": 4, "disagree": 0}, "on_each_pair's_order": {"agree": 6, "disagree": 0}}, "all methods": {"on_each_member's_sign": {"agree": 4, "disagree": 0}, "on_each_pair's_order": {"agree": 6, "disagree": 0}}, "HSE06-D3(BJ) against r²SCAN+rVV10": {"on_each_member's_sign": {"agree": 4, "disagree": 0}, "on_each_pair's_order": {"agree": 6, "disagree": 0}, "mean_difference": 0.148, "mean_absolute_difference_as_percent_of_the_mean_size": 12.3, "mean_absolute_difference_in_changes_between_members_as_percent_of_their_mean_size": 20.7}, "rev-vdW-DF2 against r²SCAN+rVV10": {"on_each_member's_sign": {"agree": 4, "disagree": 0}, "on_each_pair's_order": {"agree": 6, "disagree": 0}, "mean_difference": 0.0225, "mean_absolute_difference_as_percent_of_the_mean_size": 2.7, "mean_absolute_difference_in_changes_between_members_as_percent_of_their_mean_size": 5.3}, "ωB97M-V against r²SCAN+rVV10": {"on_each_member's_sign": {"agree": 2, "disagree": 0}, "on_each_pair's_order": {"agree": 1, "disagree": 0}, "mean_difference": 0.23, "mean_absolute_difference_as_percent_of_the_mean_size": 14.5, "mean_absolute_difference_in_changes_between_members_as_percent_of_their_mean_size": 0.0}, "CCSD(T) on a cluster against r²SCAN+rVV10": {"on_each_member's_sign": {"agree": 4, "disagree": 0}, "on_each_pair's_order": {"agree": 6, "disagree": 0}, "mean_difference": 0.237, "mean_absolute_difference_as_percent_of_the_mean_size": 19.8, "mean_absolute_difference_in_changes_between_members_as_percent_of_their_mean_size": 27.7}, "RPBE against r²SCAN+rVV10": {"on_each_member's_sign": {"agree": 4, "disagree": 0}, "on_each_pair's_order": {"agree": 6, "disagree": 0}, "mean_difference": 0.305, "mean_absolute_difference_as_percent_of_the_mean_size": 25.4, "mean_absolute_difference_in_changes_between_members_as_percent_of_their_mean_size": 11.0}, "ωB97M-V on a cluster against r²SCAN+rVV10": {"on_each_member's_sign": {"agree": 2, "disagree": 0}, "on_each_pair's_order": {"agree": 1, "disagree": 0}, "mean_difference": 0.06, "mean_absolute_difference_as_percent_of_the_mean_size": 7.4, "mean_absolute_difference_in_changes_between_members_as_percent_of_their_mean_size": 15.8}}}, {"quantity": "the saddle's energy from the gas, in eV", "methods_and_checks": ["Plane-wave PAW DFT on slabs in the DFT code, with no zero-point terms. A learned potential proposed the structures, r²SCAN+rVV10 converged them, and any other method is a single point on those. Where 17 saddles from the same search were set against experiments, mostly for small molecules on silicon and metals, r²SCAN+rVV10's energy from the gas was off by 0.38 eV on average (70% of their mean size), and too low in 16. Against seven measured activation energies of eliminations from silanes, halodisilanes and germanes in the gas, r²SCAN+rVV10 with zero-point terms was off by 0.18 eV on average (8%), and missed our mark on the changes between like reactions (0.28 eV off, or about 100% of their mean size). On those molecules ωB97M-V (7%) and CCSD(T) (5%) met our marks. The highest step of one atom's removal didn't predict the measured activation energies of eight whole etches of Si and SiO₂, and missed our mark. Three of those, all by halogens or their atoms, had a stage for which no path to a stable product was found, and the other five were off by 0.8 eV on average (about 80%). RPBE has no dispersion term, so can put a state that dispersion binds, as it does a large adsorbed molecule, far too high. The methods' agreement is therefore also counted without it. A value “on a cluster” is a hybrid's on the slab, corrected to the named method on a cluster that is cut from it, and so isn't independent of that hybrid's."], "members": [{"member": "HF", "note": "On its path the second molecule reacts by itself, and relays no proton, and the first only takes its place afterwards. Earlier steps left its group in a pit, and the value includes the relief of any strain there.", "r²SCAN+rVV10": 0.98, "CCSD(T) on a cluster": 1.43, "HSE06-D3(BJ)": 1.29, "rev-vdW-DF2": 1.09, "RPBE": 1.74, "ωB97M-V": 1.27}, {"member": "H₂O", "note": "Its own record lists a doubt. Earlier steps left its group in a pit, and the value includes the relief of any strain there. The surface after the step has H80 on the far side of Si45 from the bond that parted.", "r²SCAN+rVV10": 0.38, "CCSD(T) on a cluster": 0.63, "HSE06-D3(BJ)": 0.55, "rev-vdW-DF2": 0.43, "RPBE": 1.16, "ωB97M-V on a cluster": 0.6}, {"member": "NH₃", "note": "Earlier steps left its group in a pit, and the value includes the relief of any strain there.", "r²SCAN+rVV10": -0.57, "CCSD(T) on a cluster": -0.33, "HSE06-D3(BJ)": -0.46, "rev-vdW-DF2": -0.45, "RPBE": 0.33, "ωB97M-V on a cluster": -0.44}, {"member": "none", "note": "Earlier steps left its group in a pit, and the value includes the relief of any strain there.", "r²SCAN+rVV10": 1.28, "CCSD(T) on a cluster": 1.67, "HSE06-D3(BJ)": 1.54, "rev-vdW-DF2": 1.35, "RPBE": 1.77, "ωB97M-V": 1.54}], "agreement": {"margin": 0.03, "all methods but CCSD(T) on a cluster and RPBE and ωB97M-V on a cluster": {"on_each_member's_sign": {"agree": 4, "disagree": 0}, "on_each_pair's_order": {"agree": 6, "disagree": 0}}, "all methods": {"on_each_member's_sign": {"agree": 3, "disagree": 1}, "on_each_pair's_order": {"agree": 5, "disagree": 0, "too_close_to_tell": 1}}, "HSE06-D3(BJ) against r²SCAN+rVV10": {"on_each_member's_sign": {"agree": 4, "disagree": 0}, "on_each_pair's_order": {"agree": 6, "disagree": 0}, "mean_difference": 0.213, "mean_absolute_difference_as_percent_of_the_mean_size": 26.5, "mean_absolute_difference_in_changes_between_members_as_percent_of_their_mean_size": 11.2}, "rev-vdW-DF2 against r²SCAN+rVV10": {"on_each_member's_sign": {"agree": 4, "disagree": 0}, "on_each_pair's_order": {"agree": 6, "disagree": 0}, "mean_difference": 0.0875, "mean_absolute_difference_as_percent_of_the_mean_size": 10.9, "mean_absolute_difference_in_changes_between_members_as_percent_of_their_mean_size": 4.1}, "ωB97M-V against r²SCAN+rVV10": {"on_each_member's_sign": {"agree": 2, "disagree": 0}, "on_each_pair's_order": {"agree": 1, "disagree": 0}, "mean_difference": 0.275, "mean_absolute_difference_as_percent_of_the_mean_size": 24.3, "mean_absolute_difference_in_changes_between_members_as_percent_of_their_mean_size": 10.0}, "CCSD(T) on a cluster against r²SCAN+rVV10": {"on_each_member's_sign": {"agree": 4, "disagree": 0}, "on_each_pair's_order": {"agree": 6, "disagree": 0}, "mean_difference": 0.332, "mean_absolute_difference_as_percent_of_the_mean_size": 41.4, "mean_absolute_difference_in_changes_between_members_as_percent_of_their_mean_size": 12.5}, "RPBE against r²SCAN+rVV10": {"on_each_member's_sign": {"agree": 3, "disagree": 1}, "on_each_pair's_order": {"agree": 5, "disagree": 0, "too_close_to_tell": 1}, "mean_difference": 0.732, "mean_absolute_difference_as_percent_of_the_mean_size": 91.3, "mean_absolute_difference_in_changes_between_members_as_percent_of_their_mean_size": 20.3}, "ωB97M-V on a cluster against r²SCAN+rVV10": {"on_each_member's_sign": {"agree": 2, "disagree": 0}, "on_each_pair's_order": {"agree": 1, "disagree": 0}, "mean_difference": 0.175, "mean_absolute_difference_as_percent_of_the_mean_size": 36.8, "mean_absolute_difference_in_changes_between_members_as_percent_of_their_mean_size": 9.5}}}, {"quantity": "the adsorption energy, in eV", "methods_and_checks": ["Plane-wave PAW DFT on slabs in the DFT code, with no zero-point terms. A learned potential proposed the structures, r²SCAN+rVV10 converged them, and any other method is a single point on those. Where 17 saddles from the same search were set against experiments, mostly for small molecules on silicon and metals, r²SCAN+rVV10's energy from the gas was off by 0.38 eV on average (70% of their mean size), and too low in 16. Against seven measured activation energies of eliminations from silanes, halodisilanes and germanes in the gas, r²SCAN+rVV10 with zero-point terms was off by 0.18 eV on average (8%), and missed our mark on the changes between like reactions (0.28 eV off, or about 100% of their mean size). On those molecules ωB97M-V (7%) and CCSD(T) (5%) met our marks. The highest step of one atom's removal didn't predict the measured activation energies of eight whole etches of Si and SiO₂, and missed our mark. Three of those, all by halogens or their atoms, had a stage for which no path to a stable product was found, and the other five were off by 0.8 eV on average (about 80%). RPBE has no dispersion term, so can put a state that dispersion binds, as it does a large adsorbed molecule, far too high. The methods' agreement is therefore also counted without it. A value “on a cluster” is a hybrid's on the slab, corrected to the named method on a cluster that is cut from it, and so isn't independent of that hybrid's."], "members": [{"member": "HF", "note": "On its path the second molecule reacts by itself, and relays no proton, and the first only takes its place afterwards. Earlier steps left its group in a pit, and the value includes the relief of any strain there.", "r²SCAN+rVV10": -0.67, "CCSD(T) on a cluster": -0.58, "HSE06-D3(BJ)": -0.6, "rev-vdW-DF2": -0.61, "RPBE": -0.26, "ωB97M-V": -0.61}, {"member": "H₂O", "note": "Its own record lists a doubt. Earlier steps left its group in a pit, and the value includes the relief of any strain there. The surface after the step has H80 on the far side of Si45 from the bond that parted.", "r²SCAN+rVV10": -0.81, "CCSD(T) on a cluster": -0.67, "HSE06-D3(BJ)": -0.75, "rev-vdW-DF2": -0.73, "RPBE": -0.27, "ωB97M-V on a cluster": -0.71}, {"member": "NH₃", "note": "Earlier steps left its group in a pit, and the value includes the relief of any strain there.", "r²SCAN+rVV10": -0.95, "CCSD(T) on a cluster": -0.79, "HSE06-D3(BJ)": -0.9, "rev-vdW-DF2": -0.91, "RPBE": -0.45, "ωB97M-V on a cluster": -0.84}, {"member": "none", "note": "Earlier steps left its group in a pit, and the value includes the relief of any strain there.", "r²SCAN+rVV10": -0.25, "CCSD(T) on a cluster": -0.21, "HSE06-D3(BJ)": -0.21, "rev-vdW-DF2": -0.21, "RPBE": -0.03, "ωB97M-V": -0.23}], "agreement": {"margin": 0.03, "all methods but CCSD(T) on a cluster and RPBE and ωB97M-V on a cluster": {"on_each_member's_sign": {"agree": 4, "disagree": 0}, "on_each_pair's_order": {"agree": 6, "disagree": 0}}, "all methods": {"on_each_member's_sign": {"agree": 3, "disagree": 0, "too_close_to_tell": 1}, "on_each_pair's_order": {"agree": 5, "disagree": 0, "too_close_to_tell": 1}}, "HSE06-D3(BJ) against r²SCAN+rVV10": {"on_each_member's_sign": {"agree": 4, "disagree": 0}, "on_each_pair's_order": {"agree": 6, "disagree": 0}, "mean_difference": 0.055, "mean_absolute_difference_as_percent_of_the_mean_size": 8.2, "mean_absolute_difference_in_changes_between_members_as_percent_of_their_mean_size": 4.5}, "rev-vdW-DF2 against r²SCAN+rVV10": {"on_each_member's_sign": {"agree": 4, "disagree": 0}, "on_each_pair's_order": {"agree": 6, "disagree": 0}, "mean_difference": 0.055, "mean_absolute_difference_as_percent_of_the_mean_size": 8.2, "mean_absolute_difference_in_changes_between_members_as_percent_of_their_mean_size": 6.3}, "ωB97M-V against r²SCAN+rVV10": {"on_each_member's_sign": {"agree": 2, "disagree": 0}, "on_each_pair's_order": {"agree": 1, "disagree": 0}, "mean_difference": 0.04, "mean_absolute_difference_as_percent_of_the_mean_size": 8.7, "mean_absolute_difference_in_changes_between_members_as_percent_of_their_mean_size": 9.5}, "CCSD(T) on a cluster against r²SCAN+rVV10": {"on_each_member's_sign": {"agree": 4, "disagree": 0}, "on_each_pair's_order": {"agree": 6, "disagree": 0}, "mean_difference": 0.108, "mean_absolute_difference_as_percent_of_the_mean_size": 16.0, "mean_absolute_difference_in_changes_between_members_as_percent_of_their_mean_size": 18.3}, "RPBE against r²SCAN+rVV10": {"on_each_member's_sign": {"agree": 3, "disagree": 0, "too_close_to_tell": 1}, "on_each_pair's_order": {"agree": 5, "disagree": 0, "too_close_to_tell": 1}, "mean_difference": 0.417, "mean_absolute_difference_as_percent_of_the_mean_size": 62.3, "mean_absolute_difference_in_changes_between_members_as_percent_of_their_mean_size": 46.9}, "ωB97M-V on a cluster against r²SCAN+rVV10": {"on_each_member's_sign": {"agree": 2, "disagree": 0}, "on_each_pair's_order": {"agree": 1, "disagree": 0}, "mean_difference": 0.105, "mean_absolute_difference_as_percent_of_the_mean_size": 11.9, "mean_absolute_difference_in_changes_between_members_as_percent_of_their_mean_size": 7.1}}}, {"quantity": "the reaction energy, in eV", "methods_and_checks": ["Plane-wave PAW DFT on slabs in the DFT code, with no zero-point terms. A learned potential proposed the structures, r²SCAN+rVV10 converged them, and any other method is a single point on those. Where 17 saddles from the same search were set against experiments, mostly for small molecules on silicon and metals, r²SCAN+rVV10's energy from the gas was off by 0.38 eV on average (70% of their mean size), and too low in 16. Against seven measured activation energies of eliminations from silanes, halodisilanes and germanes in the gas, r²SCAN+rVV10 with zero-point terms was off by 0.18 eV on average (8%), and missed our mark on the changes between like reactions (0.28 eV off, or about 100% of their mean size). On those molecules ωB97M-V (7%) and CCSD(T) (5%) met our marks. The highest step of one atom's removal didn't predict the measured activation energies of eight whole etches of Si and SiO₂, and missed our mark. Three of those, all by halogens or their atoms, had a stage for which no path to a stable product was found, and the other five were off by 0.8 eV on average (about 80%). RPBE has no dispersion term, so can put a state that dispersion binds, as it does a large adsorbed molecule, far too high. The methods' agreement is therefore also counted without it. A value “on a cluster” is a hybrid's on the slab, corrected to the named method on a cluster that is cut from it, and so isn't independent of that hybrid's. A relay comes back unchanged, so it can't change this energy. Any differences here only show which forms of the surface and the product each case's search found."], "members": [{"member": "HF", "note": "On its path the second molecule reacts by itself, and relays no proton, and the first only takes its place afterwards. Earlier steps left its group in a pit, and the value includes the relief of any strain there.", "r²SCAN+rVV10": -1.73, "CCSD(T) on a cluster": -1.78, "HSE06-D3(BJ)": -1.55, "rev-vdW-DF2": -1.59, "RPBE": -1.99, "ωB97M-V": -1.7}, {"member": "H₂O", "note": "Its own record lists a doubt. Earlier steps left its group in a pit, and the value includes the relief of any strain there. It's to the lowest product found. The path's own is -0.93 eV in r²SCAN+rVV10.", "r²SCAN+rVV10": -1.73, "CCSD(T) on a cluster": -1.83, "HSE06-D3(BJ)": -1.55, "rev-vdW-DF2": -1.59, "RPBE": -1.99, "ωB97M-V on a cluster": -1.75}, {"member": "NH₃", "note": "Earlier steps left its group in a pit, and the value includes the relief of any strain there.", "r²SCAN+rVV10": -1.73, "CCSD(T) on a cluster": -1.83, "HSE06-D3(BJ)": -1.55, "rev-vdW-DF2": -1.59, "RPBE": -1.99, "ωB97M-V on a cluster": -1.75}, {"member": "none", "note": "Earlier steps left its group in a pit, and the value includes the relief of any strain there.", "r²SCAN+rVV10": -1.73, "CCSD(T) on a cluster": -1.78, "HSE06-D3(BJ)": -1.55, "rev-vdW-DF2": -1.59, "RPBE": -1.99, "ωB97M-V": -1.7}], "agreement": {"margin": 0.03, "all methods but CCSD(T) on a cluster and RPBE and ωB97M-V on a cluster": {"on_each_member's_sign": {"agree": 4, "disagree": 0}, "on_each_pair's_order": {"agree": 0, "disagree": 0, "too_close_to_tell": 6}}, "all methods": {"on_each_member's_sign": {"agree": 4, "disagree": 0}, "on_each_pair's_order": {"agree": 0, "disagree": 0, "too_close_to_tell": 6}}, "HSE06-D3(BJ) against r²SCAN+rVV10": {"on_each_member's_sign": {"agree": 4, "disagree": 0}, "on_each_pair's_order": {"agree": 0, "disagree": 0, "too_close_to_tell": 6}, "mean_difference": 0.18, "mean_absolute_difference_as_percent_of_the_mean_size": 10.4, "mean_absolute_difference_in_changes_between_members_as_percent_of_their_mean_size": null}, "rev-vdW-DF2 against r²SCAN+rVV10": {"on_each_member's_sign": {"agree": 4, "disagree": 0}, "on_each_pair's_order": {"agree": 0, "disagree": 0, "too_close_to_tell": 6}, "mean_difference": 0.14, "mean_absolute_difference_as_percent_of_the_mean_size": 8.1, "mean_absolute_difference_in_changes_between_members_as_percent_of_their_mean_size": null}, "ωB97M-V against r²SCAN+rVV10": {"on_each_member's_sign": {"agree": 2, "disagree": 0}, "on_each_pair's_order": {"agree": 0, "disagree": 0, "too_close_to_tell": 1}, "mean_difference": 0.03, "mean_absolute_difference_as_percent_of_the_mean_size": 1.7, "mean_absolute_difference_in_changes_between_members_as_percent_of_their_mean_size": null}, "CCSD(T) on a cluster against r²SCAN+rVV10": {"on_each_member's_sign": {"agree": 4, "disagree": 0}, "on_each_pair's_order": {"agree": 0, "disagree": 0, "too_close_to_tell": 6}, "mean_difference": -0.075, "mean_absolute_difference_as_percent_of_the_mean_size": 4.3, "mean_absolute_difference_in_changes_between_members_as_percent_of_their_mean_size": null}, "RPBE against r²SCAN+rVV10": {"on_each_member's_sign": {"agree": 4, "disagree": 0}, "on_each_pair's_order": {"agree": 0, "disagree": 0, "too_close_to_tell": 6}, "mean_difference": -0.26, "mean_absolute_difference_as_percent_of_the_mean_size": 15.0, "mean_absolute_difference_in_changes_between_members_as_percent_of_their_mean_size": null}, "ωB97M-V on a cluster against r²SCAN+rVV10": {"on_each_member's_sign": {"agree": 2, "disagree": 0}, "on_each_pair's_order": {"agree": 0, "disagree": 0, "too_close_to_tell": 1}, "mean_difference": -0.02, "mean_absolute_difference_as_percent_of_the_mean_size": 1.2, "mean_absolute_difference_in_changes_between_members_as_percent_of_their_mean_size": null}}}]}